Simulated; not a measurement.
{"series": "Core levels after a step on hydroxylated rutile SnO₂(110), with 4.7 terminal OH and 4.7 bridging OH per nm²: GaL₃ binds at O–H and loses L as HL", "what_changes": "the ligand L", "about": "These values are gathered from the members' own records, and the series may have further members that aren't given here. A pair of members is compared in the methods that have both. The methods disagree on it if two put it in opposite orders, each by more than any stated margin, and it's otherwise too close to tell if one is within that margin. Signs are counted likewise. A percentage is null where the mean size is within the margin. Agreement between methods doesn't show that they're right.", "quantities": [{"quantity": "Ga 2p3/2 binding energy from the clean face's vacuum level, in eV", "methods_and_checks": ["Plane-wave PAW DFT in VASP 6.6.1, as the difference of total energies with and without a core hole, corrected on a surface for the hole's periodic images. Each functional takes the same structure, which r²SCAN+rVV10 in our DFT code relaxed, mostly from a learned potential's proposal. Each element's binding energies are tied to one measured line, so the functionals' agreement on their size shows little, and it's their changes between members that test them. The runs have a frozen core, and on our test molecules r²SCAN's 2p shifts of Al, Si, P and S were on average 6 to 7% larger than all-electron PySCF's, by up to 0.6 eV, and some metals' were off by as large a share or more. A small shift whose initial- and final-state parts nearly cancel can be off by a larger one. A member with unlike atoms of an element gives the sort that its note names. Unless the quantity names an element, that atom can be of another element from one member to the next, as the one that binds comes first. Outside metals each face has its own zero, its vacuum level, so a change of binding energy between faces includes that of their potentials, and spectra wouldn't show it as it stands. Members can differ in their site and coverage, and their own records have the known errors."], "members": [{"member": "Et", "note": "2p3/2 of Ga in C4H10Ga, bonded to 2 C, and to 2 O of the surface; its own record has a doubt; its sort is unchecked against measurements", "r²SCAN": 1122.05, "HSE06": 1122.12, "PBEsol": 1121.86}, {"member": "Me", "note": "2p3/2 of Ga in C2H6Ga, bonded to 2 C, and to 2 O of the surface; its sort is unchecked against measurements", "r²SCAN": 1122.27, "HSE06": 1122.34, "PBEsol": 1122.07}], "agreement": {"margin": 0.1, "all methods": {"on_each_member's_sign": {"agree": 2, "disagree": 0}, "on_each_pair's_order": {"agree": 1, "disagree": 0}}, "HSE06 against r²SCAN": {"on_each_member's_sign": {"agree": 2, "disagree": 0}, "on_each_pair's_order": {"agree": 1, "disagree": 0}, "mean_difference": 0.07, "mean_absolute_difference_as_percent_of_the_mean_size": 0.0, "mean_absolute_difference_in_changes_between_members_as_percent_of_their_mean_size": 0.0}, "PBEsol against r²SCAN": {"on_each_member's_sign": {"agree": 2, "disagree": 0}, "on_each_pair's_order": {"agree": 1, "disagree": 0}, "mean_difference": -0.195, "mean_absolute_difference_as_percent_of_the_mean_size": 0.0, "mean_absolute_difference_in_changes_between_members_as_percent_of_their_mean_size": 4.5}}}, {"quantity": "C 1s binding energy from the clean face's vacuum level, in eV", "methods_and_checks": ["Plane-wave PAW DFT in VASP 6.6.1, as the difference of total energies with and without a core hole, corrected on a surface for the hole's periodic images. Each functional takes the same structure, which r²SCAN+rVV10 in our DFT code relaxed, mostly from a learned potential's proposal. Each element's binding energies are tied to one measured line, so the functionals' agreement on their size shows little, and it's their changes between members that test them. The runs have a frozen core, and on our test molecules r²SCAN's 2p shifts of Al, Si, P and S were on average 6 to 7% larger than all-electron PySCF's, by up to 0.6 eV, and some metals' were off by as large a share or more. A small shift whose initial- and final-state parts nearly cancel can be off by a larger one. A member with unlike atoms of an element gives the sort that its note names. Unless the quantity names an element, that atom can be of another element from one member to the next, as the one that binds comes first. Outside metals each face has its own zero, its vacuum level, so a change of binding energy between faces includes that of their potentials, and spectra wouldn't show it as it stands. Members can differ in their site and coverage, and their own records have the known errors."], "members": [{"member": "Et", "note": "1s of C in C4H10Ga, bonded to 2 H, C and Ga; its own record has a doubt; its sort is unchecked against measurements", "r²SCAN": 288.65, "HSE06": 288.69, "PBEsol": 288.71}, {"member": "Me", "note": "1s of C in C2H6Ga, bonded to 3 H and Ga; its sort is unchecked against measurements", "r²SCAN": 288.62, "HSE06": 288.66, "PBEsol": 288.64}], "agreement": {"margin": 0.1, "all methods": {"on_each_member's_sign": {"agree": 2, "disagree": 0}, "on_each_pair's_order": {"agree": 0, "disagree": 0, "too_close_to_tell": 1}}, "HSE06 against r²SCAN": {"on_each_member's_sign": {"agree": 2, "disagree": 0}, "on_each_pair's_order": {"agree": 0, "disagree": 0, "too_close_to_tell": 1}, "mean_difference": 0.04, "mean_absolute_difference_as_percent_of_the_mean_size": 0.0, "mean_absolute_difference_in_changes_between_members_as_percent_of_their_mean_size": null}, "PBEsol against r²SCAN": {"on_each_member's_sign": {"agree": 2, "disagree": 0}, "on_each_pair's_order": {"agree": 0, "disagree": 0, "too_close_to_tell": 1}, "mean_difference": 0.04, "mean_absolute_difference_as_percent_of_the_mean_size": 0.0, "mean_absolute_difference_in_changes_between_members_as_percent_of_their_mean_size": null}}}, {"quantity": "shift from the substrate's own line, of a surface atom that the species has changed, in eV", "methods_and_checks": ["Plane-wave PAW DFT in VASP 6.6.1, as the difference of total energies with and without a core hole, corrected on a surface for the hole's periodic images. Each functional takes the same structure, which r²SCAN+rVV10 in our DFT code relaxed, mostly from a learned potential's proposal. Each element's binding energies are tied to one measured line, so the functionals' agreement on their size shows little, and it's their changes between members that test them. The runs have a frozen core, and on our test molecules r²SCAN's 2p shifts of Al, Si, P and S were on average 6 to 7% larger than all-electron PySCF's, by up to 0.6 eV, and some metals' were off by as large a share or more. A small shift whose initial- and final-state parts nearly cancel can be off by a larger one. A member with unlike atoms of an element gives the sort that its note names. Unless the quantity names an element, that atom can be of another element from one member to the next, as the one that binds comes first. Outside metals each face has its own zero, its vacuum level, so a change of binding energy between faces includes that of their potentials, and spectra wouldn't show it as it stands. Members can differ in their site and coverage, and their own records have the known errors."], "members": [{"member": "Et", "note": "1s of surface O bonded to 2 Sn, and to Ga of the species; its own record has a doubt; its sort is unchecked against measurements", "r²SCAN": -0.01, "HSE06": -0.02, "PBEsol": 0.05}, {"member": "Me", "note": "1s of surface O bonded to 2 Sn, and to Ga of the species; its sort is unchecked against measurements", "r²SCAN": 0.02, "HSE06": 0.0, "PBEsol": 0.07}], "agreement": {"margin": 0.1, "all methods": {"on_each_member's_sign": {"agree": 0, "disagree": 0, "too_close_to_tell": 2}, "on_each_pair's_order": {"agree": 0, "disagree": 0, "too_close_to_tell": 1}}, "HSE06 against r²SCAN": {"on_each_member's_sign": {"agree": 0, "disagree": 0, "too_close_to_tell": 2}, "on_each_pair's_order": {"agree": 0, "disagree": 0, "too_close_to_tell": 1}, "mean_difference": -0.015, "mean_absolute_difference_as_percent_of_the_mean_size": null, "mean_absolute_difference_in_changes_between_members_as_percent_of_their_mean_size": null}, "PBEsol against r²SCAN": {"on_each_member's_sign": {"agree": 0, "disagree": 0, "too_close_to_tell": 2}, "on_each_pair's_order": {"agree": 0, "disagree": 0, "too_close_to_tell": 1}, "mean_difference": 0.055, "mean_absolute_difference_as_percent_of_the_mean_size": null, "mean_absolute_difference_in_changes_between_members_as_percent_of_their_mean_size": null}}}]}